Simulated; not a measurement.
{"formula": "Cu2VO3(PO4)", "space_group": "Cm", "property": "surface energy and band edges", "of": {"face": "(0 0 1)", "terminations": ["half a plane of Cu, with 2 O at 0.91 Å beneath it as cut", "half a plane of Cu, with 3 O at 1.08 Å beneath it as cut"]}, "method": {"name": "r²SCAN on a slab, with HSE06 for the band edges that are marked so", "program": "dft", "known_error": "We haven't tested such a face's values against measurement."}, "notes": ["The slab was started in the crystal's magnetic order, and no other was tried at the face.", "The moments are sizes, for each element's outermost atoms, however deep those lie. Each is within a sphere whose radius is about 0.4 of its atom's shortest bond, so a change in that bond at the face changes the value by that alone.", "The cut leaves half of one plane on each side, and a face that ends in a whole plane can have very different values.", "The slab's two sides differ, so its energy and stress are their means, and any pair of numbers is in the order of the terminations.", "The slab's atoms weren't shaken in DFT, so any distortion that orders the orbitals at the face may have been missed. In our tests with a U on six faces whose ions have a choice of orbitals, shaking lowered two surface energies, by 12 and 23%.", "The slab is bare and stoichiometric. A learned potential (PET-OMat) chose its cut and starting positions, from which r²SCAN relaxed it, with its middle held. A reconstruction may have been missed.", "The remaining notes are on the crystal's structure and ground state.", "r²SCAN can choose the wrong magnetic order, or give one to a crystal that really has none."], "caution": "Some of these results are doubtful; see the notes after them.", "values": {"mean_surface_energy_J_per_m2": 0.58, "ionisation_energy_eV": null, "electron_affinity_eV": null, "mean_tensile_surface_stress_averaged_over_directions_N_per_m": -0.9, "outer_atoms_move_out_from_slab_middle_A": [{"Cu": -0.9}, {"Cu": -0.95}], "moment_within_spheres_of_topmost_atoms_μB": [{"Cu": 0.57}, {"Cu": 0.6}], "their_moment_within_spheres_in_the_crystal_μB": [{"Cu": 0.68}, {"Cu": 0.68}]}, "structure": {"cell": {"a": 7.282, "b": 8.116, "c": 4.823, "beta": 112.05}, "sites": [["Cu", "4b", 0, 0.1851, 0], ["V", "2a", 0.3064, 0, 0.5978], ["P", "2a", 0.7028, 0, 0.4132], ["O", "2a", 0.1126, 0, 0.2523], ["O", "2a", 0.5268, 0, 0.5238], ["O", "2a", 0.8929, 0, 0.7058], ["O", "4b", 0.196, 0.3436, 0.2366], ["O", "4b", 0.2968, 0.1659, 0.7964]], "relaxed_in": "r²SCAN", "starting_structure": "a calculated one from the Open Quantum Materials Database", "slab": {"atoms": 110, "thickness_A": 22.3, "surface_cell": {"a": 7.28, "b": 8.12, "gamma": 90.0}}}, "ground_state": {"method": "r²SCAN", "program": "dft", "energy_above_hull_meV_per_atom": 8, "magnetic_order": "antiferromagnetic"}, "notes_on_the_results": {"notes": ["Once relaxed, the slab seems to have an electric field inside, which tilts its levels from one face to the other. So its levels are unreliable, and aren't given as values.", "Relaxing forms new Cu–O bonds of 1.80 Å in place of severed ones.", "It moves Cu atoms by up to 1.2 Å, so the values are of a face that has rearranged, and may no longer end as it was cut.", "Relaxed in a learned potential, the crystal itself gains a little by distorting, which may have lowered this surface energy by up to 0.05 J/m².", "The surface stress isn't converged with thickness: a thinner slab gives -0.6 N/m.", "The cut breaks 13.5 Cu–O (1.88 to 2.01 Å) bonds per nm², besides 3.4 Cu–O (2.69 Å) contacts, for the two new faces together.", "The remaining notes are on the crystal's structure and ground state.", "The crystal's relaxation moved far from the starting structure.", "Without a U, the gap in r²SCAN of a compound with moments on an open d shell can be several times too narrow."]}, "run_times": {"this_property": ["The learned potential PET-OMat, first guess at the structure, which DFT may not use (22 atoms): 12 s on 4 vCPUs (AMD EPYC).", "The learned potential PET-OMat, screening and relaxations of candidate slabs, 5 runs: from 2.3 min (at most 96 atoms, 1 face) to 7.2 min (at most 96 atoms, 8 faces) on 16 vCPUs, summing to 22 min.", "r²SCAN single point, 17 runs (spin-polarised): from 14 s (22 atoms, 54 k-points) to 22 min (110 atoms, 48 k-points, cell with vacuum) on 16 vCPUs, summing to 72 min.", "r²SCAN single point (22 atoms, 45 k-points, spin-polarised): 21 s on 4 vCPUs (AMD EPYC).", "r²SCAN relaxation in a fixed cell, 4 runs (spin-polarised, cell with vacuum): from 76 s (44 atoms, 12 k-points, 7 steps) to 5.6 min (110 atoms, 12 k-points, 7 steps) on 16 vCPUs (Intel Xeon), summing to 12 min.", "r²SCAN single point with band energies, 2 runs (spin-polarised, cell with vacuum): 2.8 min (66 atoms, 15 k-points, bands at 29 k-points) and 12 min (110 atoms, 16 k-points, bands at 20 k-points) on 16 vCPUs (Intel Xeon).", "r²SCAN single point with band energies (22 atoms, 36 k-points, bands at 1 k-point, spin-polarised): 20 s on 4 vCPUs (AMD EPYC).", "HSE06 single point with band energies (22 atoms, 36 k-points, bands at 6 k-points, spin-polarised): 4.5 min on 16 vCPUs (Intel Xeon).", "HSE06 single point, 2 runs (6 k-points, spin-polarised, cell with vacuum): 3.1 min (44 atoms) and 5.0 min (66 atoms) on 16 vCPUs.", "Together these used 36 vCPU-hours.", "These runs were for 4 cuts of its faces together."]}}